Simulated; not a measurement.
{"formula": "ZnGa6Al12", "space_group": "R-3", "property": "relaxed structure and formation energy", "method": {"name": "r²SCAN", "program": "dft", "known_error": "On alloys and other crystals with few anions or none in our tests, it missed measured formation enthalpies by 0.05 eV per atom and volumes by 1.5% on average. Its competing phases and elements may have used any of our builds. Put on one zero, their energies agreed within 0.13 meV per atom in nine of ten, but about one magnetic run in fifty ended in another state."}, "notes": ["A learned potential took the relaxation's first steps, and DFT finished it. No distortion of lower symmetry was looked for, except any that an order of spins or orbitals brings, so the crystal may be unstable against one.", "The hull is built from a list of measured and predicted phases of these elements, in the same method. Most of those were relaxed by a learned potential and then loosely by DFT, which in a few left the potential's cell as it was.", "The states at the Fermi level are averaged over about 0.1 eV.", "A label such as Al1 counts that element's sites, in the structure's order.", "The formation energy is relative to hcp Zn, α-Ga and fcc Al.", "Our list of phases has no other structure of this formula, so none was compared."], "values": {"formation_energy_eV_per_atom": 0.116, "energy_above_hull_meV_per_atom": 116, "cohesive_energy_eV_per_atom": 3.13, "band_gap_eV": 0.0, "states_at_fermi_level_per_eV_per_atom": 0.36, "unenhanced_sommerfeld_coefficient_mJ_per_K2_per_mol_of_atoms": 0.85, "density_g_per_cm3": 4.07, "volume_Å3_per_atom": 17.34, "magnetic_order": "none", "dimensions_of_bonding": 3, "is_polar": false, "nearest_neighbours_Å": {"Ga–Ga": 2.65, "Ga–Al": 2.66, "Zn–Al": 2.68}, "neighbours": {"Zn": "12 Al (6 at 2.68 and 6 at 2.83 Å) [icosahedron]", "Ga": "3 Ga (2 at 2.65 and 1 at 2.89 Å) and 6 Al at 2.66 to 2.99 Å", "Al1": "3 Ga (1 at 2.66, 1 at 2.73 and 1 at 2.95 Å), 1 Zn at 2.68 Å and 7 Al at 2.73 to 2.97 Å", "Al2": "3 Ga (2 at 2.74 and 1 at 2.99 Å), 6 Al at 2.80 to 2.97 Å and 1 Zn at 2.83 Å"}, "lowest_mixture_of_other_formulas": [{"formula": "Al", "share_of_atoms": 0.632}, {"formula": "Ga", "share_of_atoms": 0.316}, {"formula": "Zn", "share_of_atoms": 0.053}], "energy_above_that_mixture_meV_per_atom": 116}, "structure": {"cell": {"a": 13.511, "c": 6.252}, "sites": [["Zn", "3a", 0, 0, 0], ["Ga", "18f", 0.0249, 0.4125, 0.0688], ["Al", "18f", 0.0414, 0.8988, 0.3298], ["Al", "18f", 0.0724, 0.8404, 0.9158]], "relaxed_in": "r²SCAN", "before_relaxation": {"source": "a calculated one from the Alexandria database", "space_group": "R-3", "cell": {"a": 13.657, "c": 6.323}, "sites": [["Zn", "3a", 0, 0, 0], ["Ga", "18f", 0.0263, 0.4133, 0.0707], ["Al", "18f", 0.04, 0.8981, 0.3299], ["Al", "18f", 0.0746, 0.8405, 0.9147]]}}, "notes_on_the_results": {"notes": ["No moments survive from a start with parallel spins."]}, "run_times": {"relaxation_and_ground_state": ["The learned potential PET-MAD, first guess at the structure, which DFT may not use (19 atoms): 15 s on 4 vCPUs (AMD EPYC).", "r²SCAN single point, 2 runs (19 atoms): 10 s (112 k-points, light settings) and 17 s (32 k-points, spin-polarised) on 4 vCPUs (AMD EPYC).", "r²SCAN single point, 2 runs (19 atoms): 8 s (112 k-points, spin-polarised, light settings) and 12 s (320 k-points) on 16 vCPUs (AMD EPYC).", "r²SCAN relaxation (19 atoms, 135 k-points, 5 steps): 12 s on 16 vCPUs (AMD EPYC).", "r²SCAN single point with band energies (19 atoms, 135 k-points, bands at 133 k-points): 14 s on 16 vCPUs (AMD EPYC).", "Together these used 15 vCPU-minutes."]}}